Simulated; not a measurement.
{"formula": "CaSiO3", "space_group": "P-1", "property": "quasiparticle band gap", "method": {"name": "G₀W₀ from r²SCAN, without phonons or spin–orbit coupling", "program": "dft", "known_error": "In our tests on 11 crystals to which it gave over 7 eV, G₀W₀ from r²SCAN missed the measured band gap by 0.45 eV on average and by up to 0.9, and was too wide in all five oxides and too narrow in three of four fluorides."}, "notes": ["Those differ slightly, which adds to the error of any difference between the runs, and can by itself fail a check.", "Excitons absorb light below this gap: by some tens of meV in a covalent semiconductor, by up to several tenths of an eV in an oxide, and by 1 to 4 eV where molecular ions or separate groups, such as NO₂⁻ or VO₄³⁻, hold them.", "The DFT code gives the quasiparticle levels, and our own scripts extrapolate them in plane waves and k-points and interpolate them onto a denser mesh of k-points.", "Coordinates of k are in the reciprocal axes of the conventional cell."], "structure": {"cell": {"a": 7.075, "b": 7.32, "c": 7.925, "alpha": 103.42, "beta": 95.33, "gamma": 90.05}, "sites": [["Ca", "2i", 0.0289, 0.2509, 0.0054], ["Ca", "2i", 0.2602, 0.9235, 0.6996], ["Ca", "2i", 0.2633, 0.4293, 0.7039], ["Si", "2i", 0.2302, 0.5462, 0.3152], ["Si", "2i", 0.2308, 0.1119, 0.3149], ["Si", "2i", 0.4434, 0.7763, 0.103], ["O", "2i", 0.0346, 0.5634, 0.1983], ["O", "2i", 0.0357, 0.036, 0.1963], ["O", "2i", 0.2348, 0.1266, 0.5183], ["O", "2i", 0.2358, 0.6328, 0.5199], ["O", "2i", 0.2724, 0.3208, 0.2801], ["O", "2i", 0.2998, 0.731, 0.9288], ["O", "2i", 0.3298, 0.2267, 0.9021], ["O", "2i", 0.4063, 0.6293, 0.2296], ["O", "2i", 0.4075, 0.9877, 0.2273]], "relaxed_in": "r²SCAN", "starting_structure": "a measured one from the Crystallography Open Database"}, "values": {"band_gap_eV": 8.07, "gap_type": "indirect", "valence_top_at": "zone-boundary point k = (0.5, 0.5, −0.5)", "conduction_bottom_at": "Γ", "least_direct_gap_eV": 8.24, "least_direct_gap_at": "Γ", "numerical_error_eV": 0.09, "quasiparticle_weight_at_valence_top": 0.8, "quasiparticle_weight_at_conduction_bottom": 0.87, "gap_between_the_same_states_in_r²SCAN_eV": 5.57, "gap_between_the_same_states_with_bare_exchange_eV": 14.9}, "ground_state": {"method": "r²SCAN", "program": "dft", "energy_above_hull_meV_per_atom": 0, "band_gap_eV": 5.57, "magnetic_order": "none"}, "notes_on_the_results": {"notes": ["On 16 k-points, with the screening and the empty bands cut off at 100 eV, G₀W₀'s gap is an unconverged 7.44 eV. Extrapolating the mesh, from 8 and 16 points, changes that by −0.01 eV. Extrapolating the basis, by runs with harder PAW files and cutoffs of up to 260 eV on a coarser mesh, and by a remainder that is fitted to higher cutoffs in small cells, changes it by +0.63 eV. The numerical error is about ±0.09 eV, mostly from the basis.", "Leaving out phonons usually makes so wide a gap wider than the real one, but G₀W₀ itself can fall short here, and the two errors then partly cancel: against measured gaps with the phonons' narrowing removed, G₀W₀ from r²SCAN was 0.3 eV too narrow in MgO and 0.9 in LiF."]}, "run_times": {"this_property": ["G₀W₀@r²SCAN quasiparticle energies with their ground state (30 atoms, 2×2×2 k-mesh, 998 bands, 100 eV screening cutoff): 25 s on 16 vCPUs (AMD EPYC).", "G₀W₀@r²SCAN quasiparticle energies with their ground state (30 atoms, 16 k-points, 998 bands, 100 eV screening cutoff): 38 s on 60 vCPUs (Intel Xeon).", "G₀W₀@r²SCAN quasiparticle energies with their ground state (30 atoms, 2 k-points, 998 bands, 100 eV screening cutoff): 31 s on 4 vCPUs (AMD EPYC).", "G₀W₀@r²SCAN quasiparticle energies with their ground state (30 atoms, 2 k-points, 1,067 bands, 105 eV screening cutoff): 16 min on 4 vCPUs (AMD EPYC).", "G₀W₀@r²SCAN quasiparticle energies with their ground state (30 atoms, 2 k-points, 2,008 bands, 165 eV screening cutoff): 4.2 min on 16 vCPUs (AMD EPYC).", "G₀W₀@r²SCAN quasiparticle energies with their ground state (30 atoms, 2 k-points, 3,879 bands, 260 eV screening cutoff): 13 min on 60 vCPUs (Intel Xeon).", "r²SCAN single point with band energies (30 atoms, 24 k-points, bands at 4 k-points): 8 s on 16 vCPUs (AMD EPYC).", "Together these used 16 vCPU-hours."]}}